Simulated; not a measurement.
{"formula": "Ca2NiPoO6", "space_group": "P2_1/c", "property": "magnetic ground state among collinear orders", "method": {"name": "r²SCAN+U (U = 2.4 eV on Ni)", "program": "dft", "known_error": "On oxides and halides with a U in our tests, it told rightly whether a magnet has a net moment or is an antiferromagnet in 158 of 184, missed measured ordered moments by 0.3 μB on average, and gave an order to 10 of 11 that really have none."}, "notes": ["The moments are spins alone, and a site's is that within a sphere whose radius is about 0.4 of its atom's shortest bond.", "The values with spin–orbit coupling rest on a further run, with no atom moved and the spins started along c. All the others leave it out.", "Nearly all the compounds of Po from which the hull is built are copies of like elements' compounds, so a missing competing phase is likelier than usual.", "In our tests on oxides of divalent Mn or Ni, the gap in r²SCAN with a U was mostly too narrow, by up to 1.8 eV."], "caution": "Some of these results are doubtful; see the notes after them.", "structure": {"cell": {"a": 5.505, "b": 5.694, "c": 9.528, "beta": 124.44}, "sites": [["Ca", "4e", 0.2301, 0.0583, 0.7471], ["Ni", "2a", 0, 0, 0], ["Po", "2d", 0.5, 0, 0.5], ["O", "4e", 0.1472, 0.1987, 0.4482], ["O", "4e", 0.2472, 0.7046, 0.4426], ["O", "4e", 0.3571, 0.04, 0.2507]], "relaxed_in": "r²SCAN+U (U = 2.4 eV on Ni)", "starting_structure": "a guess, made by putting other elements into another crystal's structure, with its cell estimated from like compounds, by learned potentials and a fit to DFT's volumes"}, "values": {"magnetic_order": "antiferromagnetic", "kind_of_order_is_decided_in_this_method": true, "net_moment_μB_per_formula_unit": 0.0, "site_moments_μB": {"Ni": [1.67, -1.67]}, "with_spin_orbit": {"sizes_of_spin_moments_μB": {"Ni": 1.67}}, "without_it_on_the_same_k_points": {"sizes_of_spin_moments_μB": {"Ni": 1.67}}, "list_of_orders": [{"order": "the ground state's order (spins opposed in all of the Ni–Ni pairs at 5.51 Å, half at 5.55 Å and all at 5.70 Å)", "energy_meV_per_magnetic_atom": -15.4}, {"order": "spins opposed in none of the Ni–Ni pairs at 5.51 Å, all at 5.55 Å and none at 5.70 Å", "energy_meV_per_magnetic_atom": -13.6}, {"order": "spins opposed in none of the Ni–Ni pairs at 5.51 Å, half at 5.55 Å and all at 5.70 Å", "energy_meV_per_magnetic_atom": -9.7}, {"order": "spins opposed in all of the Ni–Ni pairs at 5.51 Å, half at 5.55 Å and none at 5.70 Å", "energy_meV_per_magnetic_atom": -6.9}, {"order": "parallel spins", "energy_meV_per_magnetic_atom": 0}]}, "ground_state": {"method": "r²SCAN+U", "program": "dft", "energy_above_hull_meV_per_atom": 17}, "notes_on_the_results": {"notes": ["By their coarse meshes of k-points, the list's energies can be several meV off.", "Spins are opposed in all of the Ni–Ni pairs at 5.51 Å and in half at 5.55 Å. The spins form alternating (1 1 −1) layers, 4.0 Å apart.", "This is the lowest state found from nine collinear starts. The list's distances and energies, per Ni, are from rougher runs with fewer k-points, on the structure relaxed from parallel spins. With the two compared states relaxed and with the full k-points, this state lies 15.8 meV per Ni below parallel spins. The list leaves out further states, from −6.6 up."]}}